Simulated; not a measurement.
{"formula": "Na3MnNp3S8", "space_group": "R-3m", "property": "relaxed structure and formation energy", "method": {"name": "r²SCAN", "program": "dft", "known_error": "On compounds of Pa to Cm in our tests, with or without rVV10, it missed over 50 measured formation enthalpies by 0.07 to 0.08 eV per atom and 147 volumes by 2.2% on average."}, "notes": ["A learned potential took the relaxation's first steps, and DFT finished it. No distortion of lower symmetry was looked for, except any that an order of spins or orbitals brings, so the crystal may be unstable against one.", "The values with spin–orbit coupling rest on a further run, with no atom moved and the spins started along c. All the others leave it out. With Pa to Cm we haven't tested the coupling's effect on the formation energy against measurement, and it can differ much between functionals and between programs.", "The hull is built from a list of measured and predicted phases of these elements, in the same method. Most of those were relaxed by a learned potential and then loosely by DFT, which in a few left the potential's cell as it was.", "In our tests the cohesive energies of 22 transition metals missed by 0.4 eV per atom on average, and a compound carries its elements' errors in proportion.", "In our tests the cohesive energies of Th to Cm missed by up to 1 eV per atom.", "The states at the Fermi level are averaged over about 0.1 eV.", "A label such as S1 counts that element's sites, in the structure's order.", "Our list of phases has no other structure of this formula, so none was compared.", "A partly filled 5f shell has several states in r²SCAN, and a calculation can end in one that is up to 0.1 eV per atom above the lowest, with another gap and another ranking of the magnetic orders.", "The moments on neptunium are the spins alone, without the orbital moment, which opposes the spin and is usually as large or larger. The real moments on neptunium, and their order, may be quite different, or they may vanish.", "Neptunium has no stable isotope, so this crystal is radioactive.", "r²SCAN puts the filled 5f levels of neptunium too high and the empty ones too low, which can close a gap, and then makes its magnetic order unreliable.", "Without a U, r²SCAN can turn an insulating sulfide or selenide with moments into a metal, as r²SCAN did GaV₄S₈ in our tests, though most such metals had no gap in HSE06 either.", "r²SCAN can give a metal moments that are too large, or that the real one lacks, and can choose the wrong order."], "caution": "Some of these results are doubtful; see the notes after them.", "values": {"formation_energy_eV_per_atom": -1.696, "energy_above_hull_meV_per_atom": 63, "cohesive_energy_eV_per_atom": 4.57, "band_gap_eV": 0.0, "states_at_fermi_level_per_eV_per_atom": 0.34, "unenhanced_sommerfeld_coefficient_mJ_per_K2_per_mol_of_atoms": 0.81, "density_g_per_cm3": 5.03, "volume_Å3_per_atom": 24.02, "magnetic_order": "ferromagnetic", "kind_of_order_is_decided_in_this_method": false, "net_moment_μB_per_formula_unit": 15.0, "formation_energy_with_spin_orbit_eV_per_atom": -1.682, "band_gap_with_spin_orbit_eV": 0.0, "states_at_fermi_level_with_spin_orbit_per_eV_per_atom": 0.4, "dimensions_of_bonding": 3, "is_polar": false, "nearest_neighbours_Å": {"Mn–S": 2.65, "Np–S": 2.73, "Na–S": 2.88}, "neighbours": {"Na": "6 S (2 at 2.88 and 4 at 2.94 Å) [NaS₆ octahedron, angles 82 to 98°]", "Mn": "6 S at 2.65 Å [MnS₆ octahedron, angles 87 to 93°]", "Np": "6 S (4 at 2.73 and 2 at 2.77 Å) [NpS₆ octahedron, angles 84 to 96°]", "S1": "3 Np at 2.77 Å and 3 Na at 2.88 Å", "S2": "1 Mn at 2.65 Å, 2 Np at 2.73 Å and 2 Na at 2.94 Å"}, "shortest_distances_of_other_pairs_Å": {"Na–Na": 3.96, "Mn–Np": 3.96, "Np–Np": 3.96}, "lowest_mixture_of_other_formulas": [{"formula": "Na2NpS3", "space_group": "C2/m", "share_of_atoms": 0.6, "formation_energy_eV_per_atom": -1.746, "structure_is_by_analogy": true}, {"formula": "Np3S5", "space_group": "Pnma", "share_of_atoms": 0.267, "formation_energy_eV_per_atom": -2.105, "structure_is_from": "the Materials Project"}, {"formula": "MnS", "space_group": "F-43m", "share_of_atoms": 0.133, "formation_energy_eV_per_atom": -1.12, "structure_is_from": "the Materials Project"}], "energy_above_that_mixture_meV_per_atom": 63}, "structure": {"cell": {"a": 7.921, "c": 19.888}, "sites": [["Na", "9d", 0.5, 0, 0.5], ["Mn", "3a", 0, 0, 0], ["Np", "9e", 0.5, 0, 0], ["S", "6c", 0, 0, 0.255], ["S", "18h", 0.1625, 0.8375, 0.0724]], "relaxed_in": "r²SCAN", "before_relaxation": {"source": "a calculated one from the Alexandria database", "space_group": "R-3m", "cell": {"a": 7.833, "c": 20.104}, "sites": [["Na", "9d", 0.5, 0, 0.5], ["Mn", "3a", 0, 0, 0], ["Np", "9e", 0.5, 0, 0], ["S", "6c", 0, 0, 0.2571], ["S", "18h", 0.1605, 0.8395, 0.0708]]}}, "notes_on_the_results": {"notes": ["Through its 6 S, Na shares edges with 4 Na, 2 Mn and 4 Np, and corners with 6 Np. Through its 6 S, Mn shares edges with 6 Na and 6 Np. Through its 6 S, Np shares edges with 4 Na, 2 Mn and 4 Np, and corners with 6 Na.", "The formation energy is relative to bcc Na, antiferromagnetic δ-Mn (lower in r²SCAN than its usual form), α-Np and orthorhombic S₈.", "The MnS in the mixture lies 45 meV per atom below its usual form, which is in space group Fm-3m (COD 9008675).", "The magnetic order is undecided, since the lowest states are too close to rank with confidence."]}, "run_times": {"relaxation_and_ground_state": ["The learned potential PET-OMat, first guess at the structure, which DFT may not use (15 atoms): 9 s on 4 vCPUs (AMD EPYC).", "r²SCAN single point, 3 runs (15 atoms, spin-polarised): from 55 s (3×3×3 k-mesh) to 1.8 min (98 k-points, light settings) on 4 vCPUs (Intel Xeon), summing to 4.2 min.", "r²SCAN single point, 16 runs (spin-polarised): from 47 s (15 atoms, 256 k-points, light settings) to 37 min (30 atoms, 60 k-points) on 16 vCPUs (Intel Xeon), summing to 2.0 h.", "r²SCAN single point, 2 runs (spin-polarised): 48 min (30 atoms, 200 k-points) and 3.0 h (60 atoms, 100 k-points) on 32 vCPUs (Intel Xeon).", "r²SCAN relaxation, 6 runs (spin-polarised): from 2.4 min (15 atoms, 5×5×5 k-mesh, 5 steps) to 96 min (30 atoms, 200 k-points, 6 steps) on 16 vCPUs (Intel Xeon), summing to 3.9 h.", "r²SCAN relaxation, 3 runs (30 atoms, spin-polarised): from 29 min (30 k-points, 7 steps) to 86 min (200 k-points, 5 steps) on 32 vCPUs (Intel Xeon), summing to 2.5 h.", "r²SCAN single point, with its SCF unconverged, 3 runs (spin-polarised): from 5.5 min (30 atoms, 64 k-points, light settings) to 53 min (60 atoms, 100 k-points) on 16 vCPUs (Intel Xeon), summing to 91 min.", "r²SCAN relaxation, with its SCF unconverged, 3 runs (30 atoms, spin-polarised): from 4.2 min (24 k-points) to 48 min (200 k-points) on 16 vCPUs (Intel Xeon), summing to 58 min.", "r²SCAN single point with band energies, 2 runs (15 atoms, 400 k-points, spin-polarised): 1.9 min (bands at 30 k-points) and 3.0 min (bands at 90 k-points) on 16 vCPUs (Intel Xeon).", "r²SCAN single point with density of states (15 atoms, 4×4×4 k-mesh, 8×8×8 k-mesh for the density of states, spin-polarised): 46 s on 16 vCPUs (Intel Xeon).", "r²SCAN+SOC single point with density of states (15 atoms, 4×4×4 k-mesh, 8×8×8 k-mesh for the density of states): 5.7 min on 16 vCPUs (Intel Xeon).", "Together these used 339 vCPU-hours."]}}